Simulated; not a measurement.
{"formula": "Gd3SbO7", "space_group": "Cmcm", "property": "magnetic ordering temperature, exchange couplings and magnons", "method": {"name": "r²SCAN fit to collinear orders' energies, with a classical Monte Carlo", "program": "The DFT code and UppASD 6.0.2", "known_error": "Our tests had too few crystals with such spins to give its error."}, "notes": ["These values belong to the calculated collinear order, which may well not be the real one, and another order would have others.", "The couplings are from the energies of collinear orders, with the relaxed crystal held. 13 runs were made, in cells of up to 44 atoms. The k-meshes have 16 to 36 points.", "The Curie–Weiss temperature is much rougher than an ordering temperature, and can have the wrong sign where couplings compete.", "A coupling's neighbours are the number of such pairs that an atom of its first site has, on average.", "With the same couplings, quantum spins S would have mean-field and Curie–Weiss temperatures (S + 1)/S times as large as these classical ones.", "The model leaves out the spins' dipolar energy, which matters where they order at a few kelvin.", "An element's sites are numbered as they come in the structure.", "The values leave out spin–orbit coupling.", "The remaining notes are on the crystal's structure and ground state.", "The gap in r²SCAN is typically 20 to 30% too narrow, by our tests.", "r²SCAN can choose the wrong magnetic order, or give one to a crystal that really has none."], "caution": "Some of these results are doubtful; see the notes after them.", "structure": {"cell": {"a": 7.505, "b": 10.64, "c": 7.556}, "sites": [["Gd", "4a", 0, 0, 0], ["Gd", "8g", 0.2343, 0.2659, 0.25], ["Sb", "4b", 0, 0.5, 0], ["O", "4c", 0, 0.1364, 0.25], ["O", "4c", 0, 0.4351, 0.25], ["O", "4c", 0, 0.8706, 0.25], ["O", "16h", 0.1939, 0.3765, 0.5296]], "relaxed_in": "r²SCAN", "starting_structure": "a calculated one from the Materials Project"}, "values": {"neel_temperature_K": 1.3, "mean_field_temperature_K": 7.8, "curie_weiss_temperature_K": -17, "model_keeps_the_order": null, "magnon_bandwidth_meV": null, "mean_spins_with_what_they_induce_μB": {"Gd1": 7.0, "Gd2": 7.0}, "chief_couplings": [{"pair": "Gd2–Gd2", "distance_Å": 3.52, "neighbours": 1, "spins": "opposed", "J_meV": -0.7}, {"pair": "Gd2–Gd2", "distance_Å": 3.8, "neighbours": 2, "spins": "opposed", "J_meV": -0.45}, {"pair": "Gd2–Gd2", "distance_Å": 3.99, "neighbours": 1, "spins": "opposed", "J_meV": -0.41}, {"pair": "Gd1–Gd2", "distance_Å": 3.71, "neighbours": 4, "spins": "half opposed", "J_meV": -0.53}, {"pair": "Gd1–Gd2", "distance_Å": 3.83, "neighbours": 4, "spins": "half opposed", "J_meV": -0.42}, {"pair": "Gd1–Gd1", "distance_Å": 3.78, "neighbours": 2, "spins": "opposed", "J_meV": -0.7}]}, "ground_state": {"method": "r²SCAN", "program": "dft", "energy_above_hull_meV_per_atom": 0, "magnetic_order": "antiferromagnetic", "kind_of_order_is_decided_in_this_method": false}, "notes_on_the_results": {"notes": ["They are fitted to E = −Σ J e·e over pairs of unit vectors, so a positive J favours parallel spins. There are 7 couplings, out to 5.3 Å, which take in those of longer bonds. Of the couplings, 1 is too small to tell from none, and taken as none. The fit misses the energies by 0.01 meV per spin, where those energies span 3.1 meV per spin.", "All of one atom's couplings add up to: Gd1 +1.40, Gd2 +2.01 meV. In such a sum each counts as positive where it favours this order. In the model, parallel spins lie 3.1 meV per spin above this order, with the structure held.", "Cooled in UppASD, the model ends in a spiral or canted state, under 0.01 meV per spin below this order. That gain is 0.3% of the cooled state's energy. In that state the Gd1–Gd2 pairs at 3.71 Å that are parallel in this order have a mean cosine of −0.10, and the Gd1–Gd2 pairs at 3.71 Å that are opposed in this order have a mean cosine of −0.06. The gain is under twice what the fit misses its own energies by, so it doesn't show which state is really lower.", "In a classical Monte Carlo (UppASD) the cooled state orders at 1.3 K, against 7.8 K in mean field. That state isn't the collinear order that was calculated, but is nearly level with it and has no net moment either, so its temperatures are taken for the crystal's. Couplings that oppose this order cancel 41% of those that favour it. The Monte Carlo's figure is sensitive to errors in that share.", "The remaining notes are on the crystal's structure and ground state.", "The magnetic order is undecided, since the lowest states are too close to rank with confidence."]}, "run_times": {"this_property": ["r²SCAN single point, 4 runs (22 atoms, 36 k-points, spin-polarised): 26 to 49 s each on 4 vCPUs (AMD EPYC), summing to 2.5 min.", "r²SCAN single point, 9 runs (spin-polarised): from 14 s (44 atoms, 16 k-points) to 30 s (44 atoms, 3×3×3 k-mesh) on 16 vCPUs (AMD EPYC), summing to 2.9 min.", "UppASD, classical Heisenberg Monte Carlo temperature scan with the model's ground state (6 spins and 26 couplings per cell, supercells of some thousands of spins): 58 s on 16 vCPUs (AMD EPYC).", "Together these used 71 vCPU-minutes."]}}